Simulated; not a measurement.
{"material": "amorphous SiO₂/largely crystalline HfO₂ with an oxide layer of 75% Li and 25% Mo", "family": "dipole layers between amorphous silica and largely crystalline hafnia", "design": {"dopant": "Mo", "codopant": "Li", "share": 75}, "added_cations_1e14_per_cm2": {"Li": 5.44, "Mo": 1.81}, "method": "Learned potentials made this structure. NEP89 quenched the two films, and PET-MAD relaxed them, and then, with every mass set to 25 u, melted the middle of the stack at 5000 K, held it at 3200 K for 4.5 ps, cooled it to 1400 K in 9 ps and then to 100 K, and relaxed it. r²SCAN at 500 eV (PAW, Γ point, dipole correction) then relaxed it for up to 12 steps, towards 0.12 eV/Å. Atoms tagged 0 stayed where the potentials put them, and those tagged 2 moved as one body. The undoped stacks' and crystalline oxides' values were calculated beforehand in the DFT code, with the same PAW files. A threshold shift is the vacuum step of a blank, which is the same stack with a layer of HfO₂, less this stack's.", "check_against_measurements": "This method missed its check: for six elements, differences between mean shifts were 0.32 V off, where 0.25 was allowed and predicting no change gives 0.44. That supports a large change's direction, and not its size. The other quantities are unchecked. No measured shift was compared for Li. No measured shift was compared for Mo.", "limits": "There is no silicon channel, gate metal or fixed charge, and the layer was put at the interface by hand. The potentials have no explicit long-range electrostatics. PET-MAD's energies favour large dipoles more than r²SCAN's do, so it probably exaggerates differences between layers. The slab's free faces can set its gap. The melt's height is fixed by an assumed volume for each oxide, which the added thickness mostly repeats.", "note": "This is one small glass. Its step scatters from glass to glass by 0.6 to 1.2 V, depending on the layer, so only the mean of many is a prediction. A state's shares are as the DFT code divides it among the atoms, and another division would give other shares.", "zero_of_the_shifts": "The blank only adds HfO₂ to HfO₂, which should shift nothing, yet its vacuum step lies 0.26 ± 0.05 V from that of the stack with no layer, for an unknown cause. So the zero of these shifts is unsure by about that much, and those from the blank were mostly more negative than the measured ones.", "threshold_shift_of_all_cells_V": {"mean": -0.818, "standard_error": 0.082, "cells": 128, "mean_from_the_stack_with_no_layer": -0.553}, "r2SCAN": {"vacuum_step_hafnia_less_silica_eV": 0.04, "slab_gap_eV": 1.886, "highest_filled_state_shares": {"Si": 0.05, "O": 0.93, "Hf": 0.0, "Li": 0.02, "Mo": 0.0}, "lowest_empty_state_shares": {"Si": 0.01, "O": 0.39, "Hf": 0.01, "Li": 0.01, "Mo": 0.58}, "threshold_shift_V": -0.436, "largest_force_left_eV_per_angstrom": 0.109, "dopants": {"Li": {"effective_coordination_number": 3.28, "oxygen_bond_angstrom": 1.976, "share_of_its_oxygens_on_Si": 0.64, "share_of_its_oxygens_on_Hf": 0.45}, "Mo": {"effective_coordination_number": 4.83, "oxygen_bond_angstrom": 1.86, "share_of_its_oxygens_on_Si": 0.5, "share_of_its_oxygens_on_Hf": 0.4}}, "Si_O_Si_bridges": 41, "oxygens_on_one_Si": 14, "O_O_bonds": 0}, "structure_from_the_learned_potentials": {"cell_angstrom": [10.5, 10.5, 29.0], "elements": "Si O O Si Si Si Si O O Si Si O Si O O O O O O Si O O Si O O O O Si O Si O Si O O O O O O Si O O O Si O Si O Si Si O Si O Si Si O O Si O O O O O O O Si O Si O O O O O O O O O O Hf O O O O O O Hf Hf O Hf Hf Hf Hf O Hf O O Hf Hf Hf O O O O O O Hf Hf O O O O O O O Hf O O Hf O O O O O Hf O Hf O O O O O O O Hf O Hf O Hf Hf O O O Hf O Hf Hf Li O O Mo O O Li O Li Mo O O Li O O Li Li", "tags": "11100111110010101000110110011010100010101011100001110010100110110111010111121121121111111211121121112122112111212211122121112212122112112111221111111111111111111", "positions_angstrom": [[1.472, 0.4, 12.461], [4.779, 5.218, 10.199], [3.067, 8.03, 10.654], [3.596, 3.694, 6.549], [5.059, 10.08, 8.369], [9.128, 3.433, 11.921], [2.313, 4.967, 14.49], [1.757, 2.01, 12.661], [9.159, 1.971, 12.599], [1.618, 7.439, 11.193], [6.963, 6.134, 8.136], [6.933, 4.547, 8.427], [9.949, 9.397, 10.795], [4.485, 0.013, 5.158], [6.243, 4.578, 13.713], [4.47, 0.942, 7.673], [2.336, 4.506, 12.92], [0.477, 1.61, 7.816], [4.698, 9.013, 7.221], [1.615, 8.083, 7.008], [3.894, 4.869, 14.977], [10.112, 5.722, 9.285], [4.222, 6.594, 6.502], [0.007, 3.894, 11.243], [7.995, 3.56, 10.767], [10.227, 4.294, 7.158], [6.672, 10.283, 8.536], [3.604, 9.507, 11.078], [4.307, 2.855, 13.214], [5.058, 1.201, 6.156], [7.909, 6.237, 12.085], [3.952, 9.093, 5.757], [9.874, 10.46, 9.588], [4.401, 7.62, 5.221], [2.312, 8.982, 5.799], [0.42, 6.954, 6.935], [1.786, 6.42, 14.836], [8.428, 6.353, 7.434], [4.415, 3.802, 9.69], [5.656, 6.439, 7.244], [0.438, 8.186, 10.381], [4.059, 3.789, 8.097], [2.914, 3.125, 12.321], [3.37, 3.05, 10.776], [7.209, 3.263, 9.37], [4.502, 2.638, 5.705], [7.608, 0.792, 7.636], [0.862, 3.185, 7.633], [8.03, 2.126, 8.508], [7.475, 7.391, 11.073], [1.442, 7.886, 12.715], [0.679, 4.81, 10.1], [9.959, 5.845, 7.674], [2.048, 3.235, 6.533], [8.476, 8.721, 11.019], [10.395, 0.1, 8.07], [7.063, 6.992, 9.535], [1.39, 3.783, 9.06], [3.802, 5.15, 5.901], [4.62, 9.889, 9.889], [2.41, 0.058, 11.163], [8.996, 0.065, 7.207], [8.566, 10.112, 13.771], [4.99, 3.82, 14.391], [0.916, 9.347, 7.809], [7.952, 1.015, 13.26], [5.727, 2.738, 9.84], [6.104, 8.063, 11.667], [6.688, 1.162, 6.32], [1.67, 5.886, 10.774], [2.917, 7.122, 7.417], [1.476, 3.834, 15.29], [3.894, 5.063, 18.951], [9.485, 5.288, 18.872], [8.813, 7.06, 14.459], [6.78, 0.19, 23.842], [8.556, 8.97, 15.381], [6.409, 5.045, 18.186], [8.71, 5.966, 22.201], [4.573, 2.612, 19.439], [8.151, 7.974, 17.183], [9.974, 3.926, 21.46], [4.344, 9.523, 12.506], [7.641, 9.215, 18.568], [1.642, 8.401, 14.625], [2.663, 9.206, 17.22], [5.388, 6.491, 19.262], [4.918, 3.596, 17.744], [0.161, 2.333, 20.532], [5.307, 5.766, 22.711], [6.518, 8.141, 19.828], [5.659, 2.136, 21.002], [6.085, 10.144, 17.842], [3.62, 9.358, 22.669], [1.243, 4.061, 17.319], [10.306, 5.891, 20.794], [7.646, 7.544, 21.495], [3.629, 7.428, 20.234], [1.841, 10.352, 13.924], [9.118, 2.478, 19.131], [6.692, 4.768, 23.685], [6.286, 9.681, 15.307], [0.412, 7.467, 21.965], [5.54, 9.809, 22.651], [2.511, 7.519, 18.429], [0.954, 8.068, 19.414], [7.454, 2.633, 21.752], [6.306, 5.931, 20.989], [3.419, 0.173, 19.634], [1.588, 5.976, 17.568], [2.032, 2.429, 21.586], [9.075, 7.578, 20.041], [2.784, 0.501, 21.414], [6.105, 7.837, 22.821], [8.986, 4.319, 13.323], [4.734, 9.192, 16.568], [8.002, 4.894, 15.708], [6.425, 0.222, 21.034], [4.666, 4.053, 21.688], [1.295, 3.677, 19.338], [3.553, 6.498, 23.213], [2.941, 4.064, 20.553], [9.824, 3.173, 16.836], [9.911, 1.113, 17.76], [8.588, 9.224, 22.112], [9.932, 0.758, 21.556], [1.051, 1.072, 16.634], [8.944, 2.353, 23.791], [3.85, 8.388, 14.833], [1.88, 5.592, 21.179], [4.5, 1.244, 22.238], [8.302, 4.024, 17.939], [0.006, 8.793, 15.61], [8.222, 0.882, 22.672], [4.621, 7.515, 17.688], [10.253, 9.209, 20.816], [8.346, 4.009, 22.886], [9.319, 10.116, 19.128], [0.994, 0.984, 19.185], [6.765, 2.514, 17.737], [2.503, 7.625, 21.969], [1.498, 9.556, 21.717], [2.669, 0.801, 17.837], [6.45, 1.118, 16.212], [4.626, 6.823, 10.726], [0.04, 10.284, 12.014], [6.38, 7.129, 14.254], [5.026, 7.932, 13.408], [4.296, 0.702, 16.53], [4.142, 6.656, 12.778], [1.662, 1.651, 14.928], [6.8, 0.892, 12.18], [5.653, 2.209, 11.759], [7.854, 5.63, 14.059], [7.531, 1.838, 14.634], [2.956, 2.92, 17.407], [9.017, 3.159, 14.972], [5.364, 2.984, 15.729], [8.408, 0.214, 16.703], [6.616, 9.95, 11.106], [9.708, 7.118, 18.138]]}, "structure_after_r2SCAN": {"cell_angstrom": [10.5, 10.5, 29.0], "elements": "Si O O Si Si Si Si O O Si Si O Si O O O O O O Si O O Si O O O O Si O Si O Si O O O O O O Si O O O Si O Si O Si Si O Si O Si Si O O Si O O O O O O O Si O Si O O O O O O O O O O Hf O O O O O O Hf Hf O Hf Hf Hf Hf O Hf O O Hf Hf Hf O O O O O O Hf Hf O O O O O O O Hf O O Hf O O O O O Hf O Hf O O O O O O O Hf O Hf O Hf Hf O O O Hf O Hf Hf Li O O Mo O O Li O Li Mo O O Li O O Li Li", "tags": "11100111110010101000110110011010100010101011100001110010100110110111010111121121121111111211121121112122112111212211122121112212122112112111221111111111111111111", "positions_angstrom": [[1.531, 0.343, 12.455], [4.777, 5.191, 10.216], [3.192, 7.938, 10.752], [3.596, 3.694, 6.549], [5.059, 10.08, 8.369], [9.127, 3.288, 11.845], [2.269, 4.913, 14.49], [1.772, 1.968, 12.632], [9.143, 1.804, 12.484], [1.701, 7.388, 11.219], [6.963, 6.134, 8.136], [6.933, 4.547, 8.427], [10.061, 9.339, 10.761], [4.485, 0.013, 5.158], [6.189, 4.609, 13.717], [4.47, 0.942, 7.673], [2.354, 4.499, 12.899], [0.477, 1.61, 7.816], [4.698, 9.013, 7.221], [1.615, 8.083, 7.008], [3.829, 4.693, 15.014], [10.106, 5.714, 9.288], [4.222, 6.594, 6.502], [0.003, 3.821, 11.208], [7.984, 3.516, 10.734], [10.227, 4.294, 7.158], [6.672, 10.283, 8.536], [3.688, 9.444, 11.115], [4.319, 2.828, 13.1], [5.058, 1.201, 6.156], [7.961, 6.15, 12.035], [3.952, 9.093, 5.757], [9.917, 10.449, 9.597], [4.401, 7.62, 5.221], [2.312, 8.982, 5.799], [0.42, 6.954, 6.935], [1.805, 6.38, 14.887], [8.428, 6.353, 7.434], [4.4, 3.79, 9.686], [5.656, 6.439, 7.244], [0.612, 8.192, 10.327], [4.059, 3.789, 8.097], [2.897, 3.113, 12.277], [3.326, 3.029, 10.723], [7.183, 3.251, 9.356], [4.502, 2.638, 5.705], [7.608, 0.792, 7.636], [0.862, 3.185, 7.633], [8.03, 2.126, 8.508], [7.56, 7.342, 11.058], [1.473, 7.802, 12.731], [0.667, 4.791, 10.103], [9.959, 5.845, 7.674], [2.048, 3.235, 6.533], [8.62, 8.602, 10.917], [10.395, 0.1, 8.07], [7.05, 6.977, 9.535], [1.39, 3.783, 9.06], [3.802, 5.15, 5.901], [4.647, 9.838, 9.878], [2.489, -0.008, 11.177], [8.996, 0.065, 7.207], [8.398, 9.861, 13.537], [4.967, 3.754, 14.32], [0.916, 9.347, 7.809], [7.895, 0.819, 13.048], [5.701, 2.715, 9.803], [6.254, 8.119, 11.663], [6.688, 1.162, 6.32], [1.678, 5.84, 10.776], [2.917, 7.122, 7.417], [1.327, 3.771, 15.155], [3.784, 4.598, 18.795], [9.459, 4.809, 18.543], [9.101, 6.726, 14.404], [6.589, -0.305, 23.579], [8.415, 8.645, 15.12], [6.236, 4.693, 17.903], [8.519, 5.472, 21.939], [4.252, 2.06, 19.171], [8.008, 7.648, 16.911], [9.783, 3.431, 21.198], [4.459, 9.532, 12.518], [7.469, 8.806, 18.348], [1.61, 8.369, 14.665], [2.453, 8.942, 16.852], [5.182, 6.092, 18.989], [4.724, 3.211, 17.541], [-0.028, 1.837, 20.281], [5.116, 5.272, 22.449], [6.356, 7.693, 19.575], [5.451, 1.632, 20.714], [5.996, 9.824, 17.605], [3.429, 8.863, 22.407], [0.947, 3.76, 17.158], [10.12, 5.396, 20.567], [7.455, 7.05, 21.233], [3.384, 6.994, 19.958], [1.9, 10.297, 13.914], [9.003, 2.032, 18.832], [6.501, 4.273, 23.423], [6.024, 9.474, 15.028], [0.221, 6.973, 21.703], [5.349, 9.314, 22.389], [2.31, 7.26, 18.167], [0.734, 7.796, 19.083], [7.263, 2.138, 21.489], [6.074, 5.473, 20.707], [3.236, -0.389, 19.377], [1.442, 5.628, 17.483], [1.841, 1.935, 21.324], [8.907, 7.065, 19.786], [2.593, 0.007, 21.152], [5.914, 7.342, 22.559], [8.938, 4.129, 13.245], [4.537, 8.972, 16.459], [7.977, 4.688, 15.637], [6.234, -0.273, 20.772], [4.475, 3.559, 21.426], [1.159, 3.148, 19.09], [3.362, 6.003, 22.951], [2.758, 3.575, 20.325], [9.601, 2.77, 16.535], [9.774, 0.685, 17.482], [8.397, 8.729, 21.85], [9.741, 0.263, 21.294], [0.971, 0.894, 16.455], [8.753, 1.859, 23.528], [3.833, 8.241, 14.685], [1.689, 5.098, 20.916], [4.309, 0.749, 21.975], [8.121, 3.645, 17.651], [-0.142, 8.747, 15.468], [8.031, 0.388, 22.41], [4.414, 7.244, 17.493], [10.066, 8.751, 20.56], [8.155, 3.514, 22.624], [9.138, 9.695, 18.871], [0.831, 0.493, 18.967], [6.592, 2.138, 17.616], [2.312, 7.13, 21.707], [1.307, 9.062, 21.455], [2.538, 0.639, 17.699], [6.341, 0.847, 15.998], [4.762, 6.758, 10.866], [0.108, 10.207, 12.012], [6.757, 7.228, 14.222], [5.257, 8.038, 13.446], [4.19, 0.51, 16.455], [4.492, 6.647, 12.885], [1.678, 1.661, 14.861], [6.812, 0.786, 11.894], [5.559, 2.038, 11.654], [7.918, 5.492, 14.004], [7.409, 1.6, 14.416], [2.771, 2.691, 17.121], [8.907, 2.85, 14.741], [5.333, 2.764, 15.548], [8.231, -0.097, 16.416], [6.75, 9.886, 10.767], [9.592, 6.738, 17.909]]}, "run_times": ["melt and quench of 2 cells with the learned potential PET-MAD, 64 runs (161 atoms): 2,026 to 5,312 s each on 4 vCPUs (AMD EPYC, Intel Xeon).", "r²SCAN relaxation, 128 runs (161 atoms): 101 to 1,311 s each on 16 vCPUs (AMD EPYC, Intel Xeon).", "HSE06 single point, 4 runs (161 atoms): 416 to 1,036 s each on 16 vCPUs (AMD EPYC, Intel Xeon)."]}